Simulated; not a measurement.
{"formula": "ZnAlPSe", "space_group": "R3m", "property": "point defect", "of": {"defect": "O on P's site"}, "method": {"name": "HSE06 supercell at one k-point, with the atoms held where r²SCAN left them after a search in PBEsol, and corrected for its size", "program": "VASP 6.6.1, with our DFT code for the band gap and the permittivities, and pydefect 0.10.1 for the correction"}, "notes": ["Charges from +1 to −1 were calculated, in a supercell of 48 atoms whose images lie 10.4 Å apart. There, at one mean-value k-point, away from Γ, VASP relaxed eleven defect structures with PBEsol, and then, with r²SCAN, the best at each charge that the defect held. A relaxation stops, often at its first step in the second functional, once it is predicted to gain under 4 meV more in the first or 8 meV in the second, and that gain is counted. One that runs out of steps may have up to 50 meV left. The size correction (after Kumagai and Oba) uses a static permittivity of 9.4 to 9.6 by axis.", "Only the nearest neighbours are listed, so longer bonds may be left out.", "The remaining notes are on the crystal's structure and ground state.", "The gap in r²SCAN is typically 20 to 30% too narrow, by our tests."], "caution": "Some of these results are doubtful; see the notes after them.", "values": {"host_band_gap_eV": 2.91, "stable_charges": [1, -1], "transition_levels": [{"charges": "+1/-1", "above_valence_band_eV": 1.82, "below_conduction_band_eV": 1.09}]}, "structure": {"cell": {"a": 3.924, "c": 19.337}, "sites": [["Zn", "3a", 0, 0, 0], ["Al", "3a", 0, 0, 0.4908], ["P", "3a", 0, 0, 0.1207], ["Se", "3a", 0, 0, 0.617]], "relaxed_in": "r²SCAN", "starting_structure": "a calculated one, made by putting other elements into a structure from the Materials Project or the Crystallography Open Database and relaxing it with the learned potential PET-OMat"}, "ground_state": {"method": "r²SCAN", "program": "our DFT code", "energy_above_hull_meV_per_atom": 9, "magnetic_order": "none"}, "notes_on_the_results": {"notes": ["VASP then ran HSE06 on four of the defect's structures and on the perfect cell, with the atoms held. Those are the states that were stable in r²SCAN or might become so, and the hybrid hasn't tested any other charge. The valence-band top is the perfect cell's highest level, moved by r²SCAN's step from its k-point to the true top, and the gap of 2.9 eV is HSE06's by our DFT code.", "As the Fermi level rises through the gap, the defect's charge goes from +1 to −1. (+1/−1) lies 1.82 eV above the valence-band top and 1.09 eV below the conduction-band bottom. It takes more than one electron at once (negative U), and there the charge 0 lies 0.38 eV higher.", "Counting from the valence-band top, the study from r²SCAN's energies, in the same gap, has (+1/−1) at 1.80 eV.", "At a charge of +1, it has 3 Al at 1.95 Å, where P had 1 Zn at 2.33 Å and 3 Al at 2.37 Å (of which 1 Zn is now 3.63 Å away), and lies 0.5 Å off the site, and one Zn atom has moved 0.8 Å away from the defect's site. At a charge of −1, it has 2 Al at 1.75 Å, where P had 1 Zn at 2.33 Å and 3 Al at 2.37 Å (of which 1 Zn is now 2.69 Å away and 1 Al is now 3.11 Å away), and lies 1.0 Å off the site, and one Zn atom has moved 1.0 Å off its site.", "HSE06 often makes so wide a gap too narrow, by a few tenths of an eV or, in the widest, by over 2 eV, so levels may lie further from one edge or both than is given, and one just inside the true gap may be missed."], "on_the_method": {"known_error": "Twenty donors' levels were 0.13 eV from measured ones on average, but the eight deeper than 0.1 eV were 0.3 off and the worst 1.2."}}, "run_times": {"this_property": ["Our DFT code, r²SCAN single point (4 atoms, 108 k-points): 4 s on 4 vCPUs (Intel Xeon 6975P-C).", "Our DFT code, HSE06 single point (4 atoms, 108 k-points): 13 s on 16 vCPUs (AMD EPYC).", "Our DFT code, r²SCAN single point with band energies (4 atoms, 256 k-points, bands at 4 k-points): 7 s on 4 vCPUs (AMD EPYC).", "Our DFT code, r²SCAN DFPT Γ-point phonons, permittivity and Born charges with their ground state (4 atoms, 196 k-points, further k-points of its own for the field's response): 34 s on 4 vCPUs (AMD EPYC).", "pydefect, finite-size charge corrections, 16 runs: 2 to 3 s each on 4 vCPUs (AMD EPYC), summing to 39 s.", "Its runs, timed or not, include those on the perfect crystal, and the semilocal search for the defect's structures."]}}